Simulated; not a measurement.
{"formula": "Sc3CrO6", "space_group": "R-3", "property": "relaxed structure and ground state", "method": {"name": "SCAN", "program": "VASP 6.6.1", "in_general": "The crystal is relaxed with density functional theory in VASP, a plane-wave PAW code, using SCAN, a meta-GGA functional, with spin. DFT starts from a learned potential's guess (PET-MAD or PET-OMat) where that lies near the starting structure, and from the starting structure too where the guess goes far. A few collinear magnetic orders are tried wherever a moment survives, and the relaxation keeps the starting symmetry unless such an order lowers it. All this is at 0 K, for perfectly ordered crystals, without zero-point energy, spin–orbit coupling, a Hubbard U or long-range dispersion forces. VASP gives the energies, forces and stresses, and our own optimiser moves the atoms and the cell, with the stress corrected for the finite cutoff."}, "values": {"volume_Å3_per_atom": 11.28, "density_g_per_cm3": 4.16, "formation_energy_eV_per_atom": -3.568, "band_gap_eV": 3.17, "least_direct_gap_eV": 3.22, "magnetic_order": "ferromagnetic", "net_spin_moment_μB_per_formula_unit": 3.0, "largest_atomic_spin_moment_μB": 2.41}, "structure": {"cell": {"a": 8.754, "c": 10.199}, "sites": [["Sc", "18f", 0.0427, 0.2673, 0.2049], ["Cr", "3a", 0, 0, 0], ["Cr", "3b", 0, 0, 0.5], ["O", "18f", 0.0247, 0.2083, 0.4008], ["O", "18f", 0.0274, 0.1868, 0.8788]], "relaxed_in": "SCAN", "starting_structure": "a calculated one from the Alexandria database", "before_relaxation": {"space_group": "R-3", "cell": {"a": 8.86, "c": 10.345}, "sites": [["Sc", "18f", 0.0423, 0.267, 0.2058], ["Cr", "3a", 0, 0, 0], ["Cr", "3b", 0, 0, 0.5], ["O", "18f", 0.025, 0.2104, 0.4011], ["O", "18f", 0.0273, 0.1868, 0.8772]]}}, "notes_on_the_results": {"notes": ["Relaxed Sc₃CrO₆: space group R-3, 20 atoms in the primitive cell, 11.28 Å³ per atom, 4.16 g/cm³", "Neighbours: Sc has 6 O at 2.05 to 2.17 Å. Cr1 has 6 O at 1.97 Å [CrO₆ octahedron, angles 85 to 95°]. Cr2 has 6 O at 2.00 Å [CrO₆ octahedron, angles 83 to 97°]. O1 has 1 Cr at 2.00 Å and 3 Sc (1 at 2.05 and 2 at 2.17 Å). O2 has 1 Cr at 1.97 Å and 3 Sc (1 at 2.09, 1 at 2.10 and 1 at 2.13 Å). The shortest Sc–Cr distance is 3.02 Å and Sc–Sc 3.23 Å.", "Formation energy: −3.568 eV per atom, from hcp Sc (space group P6_3/mmc, ferromagnetic in SCAN, unlike the real metal), antiferromagnetic bcc Cr (space group Im-3m) and O₂ molecules.", "Magnetism: undecided, since the lowest states are too close to rank with confidence. One has a net moment of 1.5 μB per formula unit, and the results here are for another, which is ferromagnetic, with a net moment of 3.00 μB per formula unit (μ₀M = 0.310 T). The moments within atomic spheres, whose radii are about 0.4 of each atom's shortest bond and so grow with it, are Cr1 2.35, Cr2 2.41 μB.", "No state is clearly lower than this one, of those found from eight collinear starts. On the structure relaxed from parallel spins, rougher runs with fewer k-points give the states these energies in meV per Cr, by the share of pairs that are opposed: half of Cr1–Cr2 at 5.10 Å, half at 5.33 Å and none of Cr2–Cr2 at 6.09 Å, −8.4; none of Cr1–Cr2 at 5.10 Å, 2/3 at 5.33 Å and 2/3 of Cr2–Cr2 at 6.09 Å, −6.1; all of Cr1–Cr2 at 5.10 Å, 1/3 at 5.33 Å and 2/3 of Cr2–Cr2 at 6.09 Å, −6.0; parallel, 0. With the full k-points, and relaxed only where that promised a gain, the best other state lies 1.4 meV per Cr lower. That is within these runs' error, and here parallel spins are shown. The gap depends on the order: in SCAN and on the same k-points, the other state, with a net moment of 1.5 μB per formula unit, has a gap that is 0.08 eV wider. The list leaves out further states, from −4.0 up.", "Band gap (SCAN): 3.17 eV, from the top of the valence bands at the zone-boundary point k = (0.5, 0.5, 0) in the majority spin to the bottom of the conduction bands at Γ in the other. The least direct gap within one spin is 3.22 eV, at a point near k = (1, −0.49, 0.01). Here k is in the reciprocal axes of the conventional cell."]}, "run_times": {"this_calculation": ["The learned potential PET-OMat, first guess at the structure, which DFT may not use (20 atoms): 12 s on 4 vCPUs (AMD EPYC).", "VASP, SCAN single point, 6 runs (20 atoms, light settings): from 5.9 min (3×3×3 k-mesh, spin-polarised) to 10 min (3×3×3 k-mesh) on 4 vCPUs (AMD EPYC), summing to 43 min.", "VASP, SCAN single point, 7 runs (spin-polarised): from 7.1 min (40 atoms, 16 k-points, light settings) to 73 min (80 atoms, 8 k-points, light settings) on 16 vCPUs, summing to 2.3 h.", "VASP, SCAN single point, 4 runs (spin-polarised): from 50 min (40 atoms, 64 k-points) to 2.9 h (80 atoms, 24 k-points) on 32 vCPUs, summing to 6.8 h.", "The learned potential PET-OMat, finite-difference Hessian to precondition DFT's relaxation (20 atoms): 9 s on 4 vCPUs (Intel Xeon).", "VASP, SCAN relaxation (20 atoms, 3×3×3 k-mesh, spin-polarised, 3 steps): 19 min on 16 vCPUs (Intel Xeon).", "VASP, SCAN single point with band energies (20 atoms, 128 k-points, bands at 162 k-points, spin-polarised): 44 min on 16 vCPUs (AMD EPYC).", "Together these used 275 vCPU-hours."]}}